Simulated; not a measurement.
{"formula": "CoPt3", "space_group": "R-3m", "property": "relaxed structure and formation energy", "method": {"name": "r²SCAN", "program": "our DFT code", "known_error": "On magnetic metals in our tests, it missed measured formation enthalpies by 0.08 eV per atom and volumes by 2% on average. Its competing phases and elements may have used one too. Put on one zero, their energies agreed within 0.13 meV per atom in nine of ten, but about one magnetic run in fifty ended in another state."}, "notes": ["A learned potential took the relaxation's first steps, and DFT finished it. No distortion of lower symmetry was looked for, except any that an order of spins or orbitals brings, so the crystal may be unstable against one.", "The values with spin–orbit coupling rest on a further run, with no atom moved and the spins started along c. All the others leave it out. In our tests on six compounds, our DFT code and VASP differed by 0.01 eV per atom on average in the coupling's effect on the formation energy.", "The hull is built from a list of measured and predicted phases of these elements, in the same method. Most of those were relaxed by a learned potential and then loosely by DFT, which in a few left the potential's cell as it was.", "In our tests the cohesive energies of 22 transition metals missed by 0.4 eV per atom on average, and a compound carries its elements' errors in proportion.", "The states at the Fermi level are averaged over about 0.1 eV.", "A label such as Pt1 counts that element's sites, in the structure's order.", "The formation energy is relative to ferromagnetic fcc Co (lower in r²SCAN than its usual form) and fcc Pt.", "The relaxed crystal is itself among the listed phases, one from the Materials Project.", "r²SCAN puts the magnetic metals Cr, Fe and Co too low in energy beside many of their compounds, so one that has been made can seem unstable, most of all where that element is among its competing phases. In our tests, the formation energies of CoSb, Co₂P, Zr₂Co, HfCo₂, FeGe, FeSi and Cr₃Si lay about 0.1 to 0.2 eV per atom above measured ones, but those of Pt's alloys with Cr or Fe (CrPt₃, FePt, FePt₃ and Fe₃Pt) lay about as far below.", "r²SCAN can give a metal moments that are too large, or that the real one lacks, and can choose the wrong order."], "values": {"formation_energy_eV_per_atom": -0.08, "energy_above_hull_meV_per_atom": 54, "cohesive_energy_eV_per_atom": 5.52, "band_gap_eV": 0.0, "states_at_fermi_level_per_eV_per_atom": 0.92, "unenhanced_sommerfeld_coefficient_mJ_per_K2_per_mol_of_atoms": 2.16, "density_g_per_cm3": 18.53, "volume_Å3_per_atom": 14.43, "magnetic_order": "ferromagnetic", "kind_of_order_is_decided_in_this_method": true, "net_moment_μB_per_formula_unit": 3.01, "formation_energy_with_spin_orbit_eV_per_atom": -0.069, "band_gap_with_spin_orbit_eV": 0.0, "states_at_fermi_level_with_spin_orbit_per_eV_per_atom": 0.92, "dimensions_of_bonding": 3, "is_polar": false, "nearest_neighbours_Å": {"Co–Pt": 2.6, "Pt–Pt": 2.73}, "neighbours": {"Co": "6 Pt at 2.60 Å and 6 Co at 2.73 Å [cuboctahedron]", "Pt1": "12 Pt (6 at 2.73 and 6 at 2.88 Å) [cuboctahedron]", "Pt2": "3 Co at 2.60 Å and 9 Pt (6 at 2.73 and 3 at 2.88 Å) [cuboctahedron]"}, "lowest_mixture_of_other_formulas": [{"formula": "Co2Pt7", "space_group": "Fmmm", "share_of_atoms": 0.75, "formation_energy_eV_per_atom": -0.123, "structure_is_by_analogy": true}, {"formula": "CoPt2", "space_group": "I4/mmm", "share_of_atoms": 0.25, "formation_energy_eV_per_atom": -0.152, "structure_is_from": "Alexandria"}], "energy_above_that_mixture_meV_per_atom": 50}, "measured": ["Measured on Co0.25Pt0.75 (Pm-3m): saturation moment per atom 0.7 μB.", "Measured on Co0.25Pt0.75 (Pm-3m): saturation moment per atom 0.61 μB.", "Measured on CoPt3 (Pm-3m): volume 14.06 Å³/atom (diffraction)."], "structure": {"cell": {"a": 2.726, "c": 26.912}, "sites": [["Co", "3a", 0, 0, 0], ["Pt", "3b", 0, 0, 0.5], ["Pt", "6c", 0, 0, 0.2563]], "relaxed_in": "r²SCAN", "before_relaxation": {"source": "a calculated one from the Alexandria database", "space_group": "R-3m", "cell": {"a": 2.747, "c": 26.915}, "sites": [["Co", "3a", 0, 0, 0], ["Pt", "3b", 0, 0, 0.5], ["Pt", "6c", 0, 0, 0.2558]]}}, "notes_on_the_results": {"notes": ["The crystal lies 54 meV per atom above another structure of this formula, a measured one (COD 1524398) in space group Pm-3m. That structure has a formation energy of −0.134 eV per atom and 14.5 Å³ per atom, and is listed with 4 atoms in its primitive cell. On its own mesh of k-points, that structure's gap is zero in r²SCAN."]}, "run_times": {"relaxation_and_ground_state": ["The learned potential PET-OMat, first guess at the structure, which DFT may not use (4 atoms): 10 s on 4 vCPUs (AMD EPYC).", "Our DFT code, r²SCAN single point, 6 runs: from 7 s (4 atoms, 169 k-points, spin-polarised) to 16 s (8 atoms, 392 k-points, spin-polarised, light settings) on 4 vCPUs (AMD EPYC), summing to 62 s.", "Our DFT code, r²SCAN single point, 6 runs (spin-polarised): from 11 s (8 atoms, 392 k-points, light settings) to 46 s (16 atoms, 400 k-points, light settings) on 16 vCPUs (AMD EPYC), summing to 3.0 min.", "Our DFT code, r²SCAN relaxation (4 atoms, 784 k-points, spin-polarised, 5 steps): 12 s on 4 vCPUs (AMD EPYC).", "Our DFT code, r²SCAN relaxation, 3 runs (spin-polarised): from 21 s (4 atoms, 3,456 k-points, 5 steps) to 24 s (8 atoms, 1,728 k-points, 5 steps) on 16 vCPUs (AMD EPYC), summing to 66 s.", "Our DFT code, r²SCAN single point (4 atoms, 784 k-points, spin-polarised, light settings): 20 s on 4 vCPUs (AMD EPYC).", "Our DFT code, r²SCAN single point (8 atoms, 392 k-points, spin-polarised, light settings): 18 s on 16 vCPUs (AMD EPYC).", "Our DFT code, r²SCAN single point with band energies (4 atoms, 3,456 k-points, bands at 338 k-points, spin-polarised): 13 s on 16 vCPUs (Intel Xeon).", "Our DFT code, r²SCAN single point with density of states (4 atoms, 2,646 k-points, spin-polarised): 12 s on 16 vCPUs (AMD EPYC).", "Our DFT code, r²SCAN+SOC single point with density of states (4 atoms, 2,646 k-points): 72 s on 16 vCPUs (AMD EPYC).", "Together these used 1.7 vCPU-hours."]}}